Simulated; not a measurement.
{"fragment": "SiHCl2", "formula": "SiHCl2", "face": "Cu(111)", "about": "Part of a network of reactions for the thermal atomic layer deposition of Cu on itself. The slab was cut from the crystal at rev-vdW-DF2's lattice (a = 3.608 Å), and is 6.2 Å thick, with its lowest 50% of atoms held. In rev-vdW-DF2's tests of this slab with Cl, CO and an adatom, a finer k-mesh than the energies' moved an energy of adsorption by up to 0.02 eV (1.4%), a wider cell (where the site was the same) by 0.03 eV (2.2%), and more held layers by 0.04 eV (3.0%), where the percentages are of those energies' mean size.", "method": "Plane-wave PAW DFT. rev-vdW-DF2 made the structures and vibrations, from starts that learned potentials proposed, and r²SCAN+rVV10, optB88-vdW and RPBE are single points on those structures. optB88-vdW is close kin to rev-vdW-DF2, so their agreement shows little, and RPBE has no dispersion, so it binds large fragments too weakly. A star marks what is adsorbed. Each fragment is alone in its cell on a clean face, where a film that grows is crowded and rough. Energies are electronic, with no zero-point energy unless they say so. The slab is Cu64, with its lowest 32 atoms held, in a cell of 0.90 nm² by 22.5 Å, with a dipole correction. Its k-mesh is 2×2 shifted for structures and 4×4 shifted for energies, which are extrapolated from a Gaussian smearing of 0.2 eV. Each energy had a search for lower electronic states. rev-vdW-DF2's also tested for a magnet, and the other methods have spin only where it found one. Free molecules and solids were relaxed in rev-vdW-DF2 too, in cells and meshes of their own, and each method has one cutoff for them and the slab. Atoms count as bonded within 1.22 times the sum of their covalent radii plus 0.1 Å, and hollows of different stacking aren't told apart. Wavenumbers are with the slab held still, so by the reduced mass the stretch of a bond to one of its atoms is too low, by up to about half where that atom is much the lighter.", "search": "The learned potential PET-MAD relaxed 112 starts, which were made by docking it at random sites. It then tried 64 changes to the lowest. Another learned potential relaxed 144 more starts. DFT relaxed 5 of the proposed structures.", "known_errors": ["Against 9 binding energies of H, O and small molecules on Ru, Rh and Ir, derived from measurements, the mean absolute error was 0.33 eV (29% of the mean size) in rev-vdW-DF2, 0.49 (43%) in r²SCAN+rVV10, 0.33 (29%) in optB88-vdW and 0.29 (25%) in RPBE. In rev-vdW-DF2, all of them were too strong. RPBE's error is mostly that of NH₃ and two alkanes, which it binds too weakly or not at all. In rev-vdW-DF2, 7 differences between them of over 0.2 eV (0.61 on average) were 25% off, and 100% had the right sign. So rev-vdW-DF2 missed our pass mark (0.2 eV and 25%, with differences under 50% off and 85% right in sign). Trends between faces are barely tested. No measured case had a halogen, a precursor or a large ligand, or was on Mo or a compound.", "A random 75 early fragments were searched again, about three times as hard and from another seed. In rev-vdW-DF2 that found a state over 0.1 eV lower (3% of a mean formation energy) in 6 of them, by at most 0.8 eV. The larger ones among them had had about 50 to 65 starts on PET-MAD, where later ones have 112."], "first_starts_that_became_something_else_on_PET-MAD": {"SiHCl* + Cl*": 1, "SiCl2* + H*": 1}, "formation_energy_eV": {"reaction": "2 HCl(g) + SiH4(g) → SiHCl2* + 2.5 H2(g)", "rev-vdW-DF2": -2.23, "r²SCAN+rVV10": -2.58, "optB88-vdW": -2.25, "RPBE": -1.31, "range": "1.27 eV, 61% of their mean size (0.35 eV without RPBE)", "signs": "agree"}, "in_rev-vdW-DF2": {"bonded": "Si to 2 Cu; H to 1 Cu", "bonds_to_the_slab_Å": {"Si2–Cu(s)": [2.28, 2.4], "H3–Cu(s)": [1.73]}, "own_bonds_Å": {"Cl1–Si2": 2.09, "Si2–H3": 1.61, "Si2–Cl4": 2.09}, "bader_charge_e": -0.14, "bader_charges_e": {"Cl1": -0.72, "Si2": 1.86, "H3": -0.55, "Cl4": -0.72}, "work_function_eV": {"clean": 5.02, "with_it": 5.31}, "d_band_centre_of_the_bonded_atoms_when_clean_eV": -2.44, "largest_move_of_a_slab_atom_Å": 0.1, "wavenumbers_cm-1": "10 47 54 70 109 189 235 484 494 621 1060 1508", "poses_and_their_eV_above_it_on_the_structures_mesh": [["Si to 2 Cu; H to 1 Cu", 0.0], ["Cl to 1 Cu; Si to 3 Cu", 0.03], ["Si to 3 Cu", 0.03]], "structure_Å": "Cl1 0.00 0.00 3.21; Si2 0.23 -1.67 1.97; H3 1.83 -1.66 1.81; Cl4 0.01 -3.34 3.22; Cu(s) -0.93 -1.68 0.01; Cu(s) 1.72 -1.67 0.08"}, "run_times": ["a search for a fragment's poses with the learned potential PET-MAD (68 atoms): 340 s on 16 vCPUs (AMD EPYC).", "relaxations with a learned potential, and not DFT (68 atoms): 16 s on one shared H100.", "rev-vdW-DF2 relaxation of a slab, 6 runs (64 to 68 atoms): 33 to 205 s each on 16 vCPUs (AMD EPYC, Intel Xeon).", "rev-vdW-DF2 single point on a slab, with a search for lower electronic states, 4 runs (64 to 68 atoms): 61 to 383 s each on 16 vCPUs (AMD EPYC, Intel Xeon).", "r²SCAN+rVV10 single point on a slab, with a search for lower electronic states, 2 runs (64 to 68 atoms): 156 to 208 s each on 16 vCPUs (AMD EPYC).", "optB88-vdW single point on a slab, with a search for lower electronic states, 2 runs (64 to 68 atoms): 51 to 96 s each on 16 vCPUs (AMD EPYC).", "RPBE single point on a slab, with a search for lower electronic states, 2 runs (64 to 68 atoms): 42 to 133 s each on 16 vCPUs (AMD EPYC, Intel Xeon).", "rev-vdW-DF2 force constants of an adsorbate by finite differences in the DFT code (68 atoms): 299 s on 16 vCPUs (AMD EPYC)."]}